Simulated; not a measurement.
{"formula": "CaAu3Ga", "space_group": "Pa-3", "property": "optical response and colour of a metal", "method": {"name": "r²SCAN", "program": "dft", "known_error": "In our tests on 21 metals, its reflectance near 633 nm missed the measured one by 4 percentage points in the median, but by 19 to 28 in copper, TiN and AuAl₂, and in an earlier test by 38 in VN."}, "notes": ["The spectrum is that of independent particles, without local fields or spin–orbit coupling. The free electrons' damping isn't calculated, but taken as 0.1 eV. The transitions between bands are smeared by 0.1 eV, and their lifetimes, which would smooth peaks and dips, are left out.", "A reflectance is a flat surface's at normal incidence, and the colour is that of its mirror reflection in daylight. They and ε are means over polarisations. The film is free-standing and has that mean ε, and the sunlight is AM1.5G. The sphere is far smaller than the wavelength, and a value for a range is a mean over photon energy.", "r²SCAN puts the filled d bands of Au too high, so any transitions from them begin too low, in a true metal by some tenths of an eV.", "The lowest plasmon is taken as the first energy at which ε₁ rises through zero with an ε₂ under 2, or under 5 if that zero is sharp. The strongest peak of energy loss can lie far higher. Over 8 eV ε₁ often grazes zero, so the plasmon can be many eV wide, and another zero could have counted. Its energy hasn't been tested against measurement."], "values": {"unscreened_plasma_energy_of_free_electrons_eV": 2.61, "lowest_plasmon_eV": 11.04, "interband_onset_eV": null, "reflectance_percent": {"450 nm": 59, "550 nm": 68, "633 nm": 68, "650 nm": 68}, "permittivity_at_633_nm": {"ε1": -13, "ε2": 23}, "interband_ε2": {"0.5 eV": 71, "0.75 eV": 53, "1 eV": 55, "1.25 eV": 53, "1.5 eV": 39, "2 eV": 22, "3 eV": 8.3, "5 eV": 5.3}, "plasmonic_quality_−ε1/ε2_at_633_nm": 0.56, "colour_CIELAB": {"L*": 86, "a*": -2, "b*": 7, "C*": 8}, "sunlight_absorbed_by_an_opaque_piece_percent": 33, "daylight_through_a_10_nm_film_percent": 24, "absorption_of_a_small_sphere_in_water_um2_per_um3": {"400 to 700 nm": 20, "700 to 1350 nm": 3.2}, "mean_interband_ε2_from_800_to_2500_nm": 53}, "structure": {"cell": {"a": 9.196}, "sites": [["Ca", "8c", 0.1103, 0.1103, 0.1103], ["Au", "24d", 0.0711, 0.737, 0.1327], ["Ga", "8c", 0.384, 0.384, 0.384]], "relaxed_in": "r²SCAN", "starting_structure": "a measured one from the Crystallography Open Database"}, "ground_state": {"method": "r²SCAN", "program": "dft", "energy_above_hull_meV_per_atom": 0, "magnetic_order": "none"}, "notes_on_the_results": {"notes": ["The mean ε₁ first rises through zero at 0.57 eV, but with an ε₂ of 68 that is too damped to count as a plasmon. The lowest zero that is sharp, or has little loss, is the plasmon at 11.04 eV.", "The mean ε₂ of the transitions between bands is already over 1 at 0.3 eV, the lowest energy that is looked at, so no onset is given. A clear window, in which it stays under 1 just above the plasmon, is looked for only where the plasmon lies under 5 eV.", "The absorption of a small sphere of it in water has no strong, clear peak between 0.5 and 5 eV, but rises to 88 μm² per μm³ by 5 eV. The sphere's plasmon needs ε₁ near −3.5 and a small ε₂."]}, "run_times": {"this_property": ["r²SCAN single point with independent-particle optics (40 atoms, 5×5×5 k-mesh, 584 bands, k·p interpolation between the k-points): 2.2 min on 16 vCPUs (AMD EPYC)."]}}